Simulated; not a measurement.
{"molecule": "BH2(SiH3)", "what": "The cross section and rate for the ionisation of (silyl)borane by electrons, with its polarisability, in the gas", "formula": "H5BSi", "ligands": {"SiH3": "silyl"}, "about": "Each species is calculated as one molecule in vacuum, in its lowest form found. Molecules are chosen to fill series, and some have never been made.", "series": ["The ions of MH2(SiH3), in the gas", "The ions of BH2X, in the gas", "The ions of BH₃₋ₙ(SiH3)ₙ, in the gas"], "method": {"structure": "The lowest form found of the neutral, a singlet, from starts that the learned potential OrbMol-v2 proposed. It was relaxed in ωB97X-D3(BJ), in PySCF.", "cross_section": "The binary-encounter-Bethe (BEB) model of Kim and Rudd (Phys. Rev. A 50, 3954), a formula with no fitted constant, on the binding and kinetic energies of Hartree–Fock orbitals from PySCF 2.15.1. Those are in def2-TZVP. The level with the largest share (98%) of the orbital that ωB97X-D3(BJ)'s ion lacks is moved to ωB97M-V's vertical ionisation energy, as is any that lies above that, and the others keep Hartree–Fock's energies, which are often too deep. The rates depend strongly on those levels, so they're rougher than the peak. It's the total over all the ions that a collision gives, but leaves out excitation followed by autoionisation. Orbitals of like energies are listed together. Atoms beyond Ne have that basis uncontracted, and SBKJC core potentials, after Huo and Kim (Chem. Phys. Lett. 319, 576). Ionisation from those cores is left out.", "on_G₀W₀'s_levels": "The same sum, on ωB97X-D3(BJ)'s orbitals in that basis, with their binding energies from PySCF's G₀W₀ (density-fitted, by analytic continuation), and with no level moved. Each estimates a band of the photoelectron spectrum, without spin–orbit coupling, though beyond about 20 eV a real band often breaks up into satellites. Levels that DFT puts deeper than 40 eV only keep DFT's energies, and are marked so. A level's make-up is Löwdin's, in the free atoms' orbitals.", "dipole_and_polarisability": "ωB97M-V without its VV10 term, in PySCF, with all electrons in x2c-TZVPPall and diffuse functions. The polarisability is the electronic part alone, from the dipole in small static fields."}, "checks_against_measurements": ["On 13 measured peak cross sections of main-group molecules (etchants, CO2 and halides of Si, Ga, Ge and Sn), BEB on Hartree–Fock's levels is off by a mean of 1.54 Å² (20.6%), and it misses the limits that were set beforehand (20% in values, 50% in their differences, and 85% of those with the right sign). Its mean signed error is -9.8%, and its largest is 3.71 Å². Its differences between related molecules are 38% off, and 10 of the 11 that are clearly not zero have the right sign. On those 13, BEB on G₀W₀'s levels is off by 22.7%, and misses the limits too. On 7 more (alcohols, oxides of nitrogen and C2H2), which are too few to judge, the two are off by 12.5% and 20.6%, or 16.1% and 19.5% with a rough value for SiMe4.", "The rates, and the cross sections away from the peak, aren't checked.", "On 240 measured photoelectron bands up to 20 eV, of 50 small closed-shell molecules with no metal (matched in order), G₀W₀ is off by a mean of 0.24 eV (1.6%) and at most 1.0 eV, which passes the limit of 3% that was set beforehand. On 58 measured first bands of closed shells, many with heavy atoms, G₀W₀ is off by a mean of 0.15 eV (1.3%) and at most 0.5 eV, which passes the limit of 3% that was set beforehand. Radicals' aren't checked.", "On 16 measured polarisabilities (of hydrides, halides, three metallocenes and OsO4), ωB97M-V is off by a mean of 0.31 Å³ (3.6%), which passes the limit of 6% that was set beforehand, as do its trends. It had no case like this one, so this counts as unchecked."], "vertical_ionisation_energy_eV": {"ωB97M-V": 10.91, "PBE0-D3(BJ)": 10.74, "r²SCAN-D4": 10.68, "B2GP-PLYP-D3(BJ)": 10.83, "CCSD(T)": 10.95}, "Hartree–Fock_orbitals_[binding_eV,kinetic_eV,electrons]": [[11.4, 18.7, 2, "moved to the ionisation energy"], [12.7, 16.6, 2], [13.1, 14.3, 2], [14.0, 17.3, 2], [17.8, 18.3, 2], [20.4, 13.7, 2], [207.2, 296.7, 2]], "BEB_cross_section_Å²": {"12 eV": 0.154, "15 eV": 1.07, "20 eV": 2.92, "30 eV": 5.49, "50 eV": 7.1, "70 eV": 7.19, "100 eV": 6.71, "200 eV": 4.98, "500 eV": 2.77, "1000 eV": 1.65}, "its_peak": {"eV": 62, "Å²": 7.23}, "BEB_rate_coefficient_for_Maxwellian_electrons_m³_per_s": {"kT = 2 eV": {"value": 1.4e-16, "with_the_methods'_highest_and_lowest_ionisation_energies": [1.4e-16, 1.6e-16]}, "kT = 3 eV": {"value": 1.4e-15, "with_the_methods'_highest_and_lowest_ionisation_energies": [1.4e-15, 1.5e-15]}, "kT = 5 eV": {"value": 1e-14, "with_the_methods'_highest_and_lowest_ionisation_energies": [1e-14, 1e-14]}, "kT = 10 eV": {"value": 5.4e-14, "with_the_methods'_highest_and_lowest_ionisation_energies": [5.3e-14, 5.5e-14]}}, "on_G₀W₀'s_levels": {"G₀W₀_levels_[binding_eV,kinetic_eV,electrons,make-up]": [[11.1, 18.8, 2, "38% B 2p, 32% Si 3p"], [12.3, 17.2, 2, "61% H 1s, 24% Si 3p"], [12.7, 14.3, 2, "57% H 1s, 38% Si 3p"], [13.5, 17.1, 2, "46% H 1s, 34% B 2p"], [16.8, 19.7, 2, "47% H 1s, 25% B 2s"], [18.7, 13.1, 2, "38% Si 3s, 34% H 1s"], [187.0, 296.3, 2, "99% B 1s", "DFT's"]], "BEB_cross_section_Å²": {"12 eV": 0.119, "15 eV": 1.18, "20 eV": 3.2, "30 eV": 5.88, "50 eV": 7.49, "70 eV": 7.55, "100 eV": 7.02, "200 eV": 5.19, "500 eV": 2.88, "1000 eV": 1.71}, "its_peak": {"eV": 60, "Å²": 7.61}, "BEB_rate_coefficient_for_Maxwellian_electrons_m³_per_s": {"kT = 2 eV": 1.5e-16, "kT = 3 eV": 1.5e-15, "kT = 5 eV": 1.1e-14, "kT = 10 eV": 5.7e-14}, "agreement": "Its first level, at 11.11 eV, is 2% above ωB97M-V's vertical ionisation energy. Its peak is 5% above that on Hartree–Fock's levels, and its rate at kT = 3 eV is 8% above theirs."}, "in_ωB97M-V": {"dipole_moment_D": 0.37, "mean_polarisability_Å³": 6.86}, "atoms_in_ωB97X-D3(BJ)_Å": "B 0.000 0.000 0.000; H -0.590 1.032 -0.128; H 0.756 -0.091 0.922; Si -0.336 -1.556 -1.235; H 0.830 -2.467 -1.357; H -1.458 -2.324 -0.625; H -0.754 -1.139 -2.598", "run_times": ["ωB97X-D3(BJ) relaxations of a neutral species, with its vibrations, and its single points in four functionals and with spin–orbit coupling, and its ions at that structure, its Hartree–Fock orbitals and its dipole in small fields, in PySCF (7 atoms): 145 s on 4 vCPUs (AMD EPYC).", "ωB97X-D3(BJ) single points of a neutral and its cation, with the neutral's Hartree–Fock orbitals and G0W0 levels, in PySCF (7 atoms): 17 s on 4 vCPUs (AMD EPYC)."]}